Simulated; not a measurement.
{"formula": "Sr3Ni4Zn4", "space_group": "I-43m", "property": "plasma frequency and Fermi velocity", "method": {"name": "r²SCAN", "program": "The DFT code and BoltzTraP2 26.3.1", "known_error": "In our tests on 28 metals, its plasma frequencies missed the measured ones by 13% in the median and were mostly too high, most of all in the magnets Fe and FeSn, at 1.7 and 2.6 times the measured."}, "notes": ["BoltzTraP2 interpolated the bands from 256 irreducible k-points. The sums over the Fermi surface are at 300 K, without spin–orbit coupling. The plasma frequency is Drude's, unscreened. All electrons are taken to have one mean free path λ, which isn't calculated. Correlations that make electrons heavier are left out."], "values": {"plasma_frequency_eV": 3.07, "rms_fermi_velocity_1e5_m_per_s": 2.8, "resistivity_times_mean_free_path_1e-16_ohm_m2": 16.9}, "structure": {"cell": {"a": 7.524}, "sites": [["Sr", "6b", 0, 0.5, 0.5], ["Ni", "8c", 0.1148, 0.1148, 0.1148], ["Zn", "8c", 0.3003, 0.3003, 0.3003]], "relaxed_in": "r²SCAN", "starting_structure": "a calculated one from the Alexandria database"}, "ground_state": {"method": "r²SCAN", "program": "dft", "energy_above_hull_meV_per_atom": 5, "magnetic_order": "none"}, "notes_on_the_results": {"notes": ["On their own k-mesh, these sums have 0.89 states per eV and atom at the Fermi level."]}, "run_times": {"this_property": ["r²SCAN single point with band energies, 2 runs (11 atoms, 6×6×6 k-mesh): 8 s (bands at 20 k-points) and 12 s (bands at 47 k-points) on 4 vCPUs (AMD EPYC).", "r²SCAN single point with band energies, 5 runs (11 atoms, 6×6×6 k-mesh): from 13 s (bands at 104 k-points) to 42 s (bands at 320 k-points) on 16 vCPUs (AMD EPYC), summing to 2.2 min.", "BoltzTraP2, band interpolation and Boltzmann transport, 4 runs (11 atoms, 5 bands): from 3 s (20 irreducible k-points) to 6 s (256 irreducible k-points) on 4 vCPUs (AMD EPYC), summing to 18 s.", "Together these used 39 vCPU-minutes."]}}